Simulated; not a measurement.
{"formula": "C14H24CuN2O10S4", "space_group": "P-1", "property": "magnetic ground state among collinear orders", "method": {"name": "r²SCAN+rVV10", "program": "dft", "known_error": "On insulators without a U in our tests, it told rightly whether a magnet has a net moment or is an antiferromagnet in 124 of 135, missed measured ordered moments by 0.4 μB on average, and gave an order to 9 of 22 that really have none. Its competing phases and elements may have used one too. Put on one zero, their energies agreed within 0.13 meV per atom in nine of ten, but about one magnetic run in fifty ended in another state."}, "notes": ["The moments are spins alone, and a site's is that within a sphere whose radius is about 0.4 of its atom's shortest bond.", "A label such as O1 counts that element's sites, in the structure's order.", "r²SCAN binds monovalent Cu in oxides too weakly against divalent Cu and the metal, by about 0.1 eV for each Cu atom in our test against measurement. So it makes Cu₂O unstable against CuO and Cu, though the real one is stable.", "Without a U, the gap in r²SCAN+rVV10 of a compound with moments on an open d shell can be several times too narrow."], "caution": "Some of these results are doubtful; see the notes after them.", "structure": {"cell": {"a": 7.305, "b": 7.693, "c": 10.25, "alpha": 70.98, "beta": 83.41, "gamma": 77.27}, "sites": [["N", "2i", 0.0942, 0.1808, 0.0647], ["H", "2i", 0.0586, 0.5072, 0.7635], ["H", "2i", 0.0636, 0.8807, 0.3603], ["H", "2i", 0.0865, 0.2247, 0.5013], ["H", "2i", 0.1689, 0.7197, 0.8599], ["H", "2i", 0.1477, -0.0242, 0.5918], ["H", "2i", 0.2697, 0.6274, 0.5124], ["H", "2i", 0.365, 0.0969, -0.003], ["H", "2i", 0.3518, 0.6031, 0.6513], ["H", "2i", 0.4464, 0.2252, 0.5467], ["H", "2i", 0.4643, -0.0206, 0.6406], ["H", "2i", 0.5001, 0.3043, 0.0857], ["H", "2i", 0.53, 0.1358, 0.7171], ["Cu", "1a", 0, 0, 0], ["C", "2i", 0.0225, 0.7094, 0.8702], ["C", "2i", 0.04, 0.4092, 0.183], ["C", "2i", 0.0815, 0.1141, 0.6], ["C", "2i", 0.23, 0.4159, 0.1672], ["C", "2i", 0.2772, 0.1875, 0.0504], ["C", "2i", 0.3514, 0.3035, 0.1], ["C", "2i", 0.4356, 0.1214, 0.6479], ["O", "2i", 0.2054, 0.006, 0.8543], ["O", "2i", 0.213, 0.7586, 0.1601], ["O", "2i", 0.2562, 0.5109, 0.3814], ["O", "2i", 0.2715, 0.6919, 0.5794], ["O", "2i", 0.514, 0.5434, 0.2053], ["S", "2i", 0.2026, 0.1695, 0.7181], ["S", "2i", 0.3111, 0.5702, 0.2343]], "relaxed_in": "r²SCAN+rVV10", "starting_structure": "a measured one from the Crystallography Open Database"}, "values": {"magnetic_order": "ferromagnetic", "kind_of_order_is_decided_in_this_method": false, "net_moment_μB_per_formula_unit": 1.0, "magnetisation_T": 0.022, "site_moments_μB": {"N": 0.05, "Cu": 0.67, "O1": 0.07}, "list_of_orders": [{"order": "spins opposed in none of the Cu–Cu pairs at 7.31 Å, all at 7.69 Å and none at 10.25 Å", "energy_meV_per_magnetic_atom": -0.1}, {"order": "spins opposed in none of the Cu–Cu pairs at 7.31 Å, all at 7.69 Å and all at 10.25 Å", "energy_meV_per_magnetic_atom": -0.1}, {"order": "spins opposed in all of the Cu–Cu pairs at 7.31 Å, all at 7.69 Å and none at 10.25 Å", "energy_meV_per_magnetic_atom": -0.1}, {"order": "spins opposed in all of the Cu–Cu pairs at 7.31 Å, all at 7.69 Å and all at 10.25 Å", "energy_meV_per_magnetic_atom": -0.1}, {"order": "parallel spins", "energy_meV_per_magnetic_atom": 0}]}, "ground_state": {"method": "r²SCAN+rVV10", "program": "dft", "energy_above_hull_meV_per_atom": 219}, "notes_on_the_results": {"notes": ["By their coarse meshes of k-points, the list's energies can be several meV off.", "Its volume ends 6% smaller than in the measured structure from which it began. The calculation leaves out thermal and zero-point expansion.", "The magnetic order is undecided, since the lowest states are too close to rank with confidence. One of them has opposed spins and no net moment, and the values are for another. The spins lie 7.3 Å or more apart and hardly couple, so they would be paramagnetic at all but the lowest temperatures.", "No state is clearly lower than this one, of those found from nine collinear starts. The list's distances and energies, per Cu, are from rougher runs with fewer k-points, on the structure relaxed from parallel spins. With the full k-points, and relaxed only where that promised a gain, the best other state lies 0.1 meV per Cu lower. That is so slight that parallel spins are shown by convention. The gap depends on the order: in r²SCAN+rVV10 and on the same k-points, another state, with opposed spins and no net moment, has a gap that is 0.06 eV wider. The list leaves out further states, from 0.0 up."]}}